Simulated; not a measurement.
{"material": "Pm-3m TbHg(100) on P6₃/mcm Hf₅Si₃(10-10)", "family": "joints between two conductors", "design": {"substrate": "Hf5Si3", "film": "TbHg", "fit": 1}, "method": "One abrupt interface between two stoichiometric slabs in vacuum, at 0 K, with the film strained to the substrate. Indices are on the axes of each space group's standard setting. Each crystal was relaxed beforehand in r²SCAN+rVV10 in VASP. The learned potential PET-MAD ranked its faces and endings, and with D3 chose the arrangement, and but for magnetic metals and some other magnets set the film's thinning and inner displacements and each slab's far face, which DFT holds as they are. r²SCAN+rVV10 in our DFT code (PAW, 480 eV, dipole correction) relaxed up to 6 Å on each side of the interface, and the same atoms of each slab alone, for up to three pairs of endings. The values are those of the pair with the highest work of separation less the cost of its two cuts, which is the potential's less what the bare slabs gain in DFT.", "check_against_measurements": {"summary": "The works were compared with published values for 30 pairs. The 6 pairs of solid elements, whose values rest on estimated surface energies, were 0.27 J/m² off (root mean square), but the 24 of a metal on a carbide, nitride or boride, mostly measured as liquid drops and then raised by 28% (the median by which the solid metals' calculated surface energies exceed their liquids' measured surface tensions), were 1.3 J/m² too high on average, and their differences hardly beat predicting none (1.15 against 1.26 J/m²). The work functions of 41 faces, nearly all of elements, were 0.31 eV off, and 0.11 eV too low on average. Works between other compounds, and the distance, are unchecked. About a fifth of the library was added after this comparison: most of its magnets, ordered alloys and semimetals, every crystal of over 24 atoms, and those with Pr, Nd or a noble gas.", "properties": {"work of separation": {"bar": "missed, with an error in a change of 1.18 J/m², against a bar of 0.45 and 1.44 for predicting no change", "least_change_taken_as_resolved": "1.45 J/m²"}, "contact potential": {"bar": "missed, with an error in a change of 0.41 eV, against a bar of 0.30 and 0.82 for predicting no change", "least_change_taken_as_resolved": "0.45 eV"}}}, "known_limit": "Where our DFT code holds a lanthanide's 4f shell in the core, it uses pslibrary's PAW files with an added f projector. That projector was set by agreement with VASP, so a repeat in VASP isn't wholly independent.", "warnings": ["The 4f electrons of Tb are held in the core, as for a trivalent atom, by pslibrary's PAW files with an added f projector that was set by agreement with VASP.", "Nothing tests how far the two crystals would react in time, or whether this interface could be grown. Other faces, endings or oxygen contents can give very different values."], "substrate": {"formula": "Hf5Si3", "space_group": "P6_3/mcm", "lattice_lengths_A": [7.846, 7.846, 5.456], "face": "(10-10)", "cells_in_the_ending": 1, "outer_planes_before_relaxing": "Hf₂, Hf₂ at 0.5 Å, Si₂ at 0.9 Å, Si₂ at 2.4 Å", "on_the_relaxed_bare_face": "each element's outermost atom lies at a depth of 0.0 Å for Hf and 0.6 Å for Si", "bare_work_function_eV": 3.77}, "film": {"formula": "TbHg", "space_group": "Pm-3m", "lattice_lengths_A": [3.695, 3.695, 3.695], "face": "(100)", "cells_in_the_ending": 1, "outer_planes_before_relaxing": "Tb, Hg at 1.8 Å", "on_the_relaxed_bare_face": "each element's outermost atom lies at a depth of 0.0 Å for Tb and 1.5 Å for Hg", "note": "The lattice lengths are the unstrained crystal's, and the bare levels the strained film's.", "bare_work_function_eV": 3.27}, "fit": "6 cells of TbHg(100) on 2 of Hf₅Si₃(10-10), with [011] along [0001], in 85.6 Å² and 112 atoms; the film is strained by +4.4% and +0.1% in the plane and −2.5% along its normal", "values": {"work_of_separation_J_per_m2": 2.82, "shortest_distance_across_A": 2.88, "contact_potential_eV": -0.5}, "standard_errors": {"work_of_separation_J_per_m2": 0.11, "contact_potential_eV": 0.38, "shortest_distance_across_A": 0.03}, "definitions": {"work_of_separation_J_per_m2": "The energy to part the interface into two relaxed slabs, with the film still strained.", "shortest_distance_across_A": "The shortest distance between an atom of the substrate and one of the film.", "contact_potential_eV": "The film's work function less the substrate's, on the bare faces that join.", "standard_errors": "Rough allowances for tied endings, a field in a slab, charge in r²SCAN's bands or a semimetal's gap on the k-mesh. They aren't statistical, and leave out the method's own error."}, "search": ["the learned potential PET-MAD, with D3's dispersion, relaxed 48 placings of 6 pairs of endings, and has a work of separation of 3.03 J/m² for this one", "Hf₅Si₃ ends, before relaxing and in one cell of its face, in Hf₂, Hf₂ at 0.5 Å, Si₂ at 0.9 Å, Si₂ at 2.4 Å", "TbHg ends, before relaxing and in one cell of its face, in Tb, Hg at 1.8 Å", "the potential has no spin, and was given Y in place of Tb"], "other_endings": ["in the same DFT with Hf₅Si₃ ending in Hf₂Si₂, Hf₂ at 1.7 Å, Hf₂ at 2.3 Å, Si₂ at 2.7 Å, which ranks 0.15 J/m² behind: contact potential −0.53 eV and work of separation 2.67 J/m², with a bare work function of 3.81 eV for Hf₅Si₃ and Tb–Si nearest across (its joined cell's furthest atom, of Tb, moved 0.85 Å)", "in the same DFT with Hf₅Si₃ ending in Si₂, Hf₂ at 0.4 Å, Hf₂ at 0.9 Å, Hf₂Si₂ at 2.7 Å, which ranks 0.15 J/m² behind: contact potential −1.25 eV and work of separation 2.61 J/m², with a bare work function of 4.52 eV for Hf₅Si₃ and Tb–Si nearest across (its joined cell's furthest atom, of Tb, moved 0.21 Å)", "another pair of endings ties with the first, in this ranking or in the potential's alone, so its values could have come first"], "bonding": "shortest distance across 2.88 Å (Tb–Si, the film's atom first); contacts within 1.17 times their covalent radii and 0.7 Å of both atoms' shortest: Tb–Si 4.7 per nm² at 2.88–2.90 Å, Tb–Hf 24.5 per nm² at 3.02–3.58 Å", "structure": {"cell_A": [[5.456, 0.0, 0.0], [0.0, 15.692, 0.0], [0.0, 0.0, 40.32]], "symbols": "Hf Hf Si Si Hf Hf Hf Hf Si Si Si Si Hf Hf Hf Hf Hf Hf Si Si Hf Hf Hf Hf Si Si Si Si Hf Hf Hf Hf Hf Hf Si Si Hf Hf Hf Hf Si Si Si Si Hf Hf Hf Hf Hf Hf Si Si Hf Hf Hf Hf Si Si Si Si Hf Hf Hf Hf Hg Tb Hg Tb Hg Tb Hg Tb Hg Tb Hg Tb Hg Tb Hg Tb Hg Tb Hg Tb Hg Tb Hg Tb Hg Tb Hg Tb Hg Tb Hg Tb Hg Tb Hg Tb Hg Tb Hg Tb Hg Tb Hg Tb Hg Tb Hg Tb", "substrate_atoms": 64, "positions_from_the_learned_potential_A": [[4.09, 5.98, 7.01], [1.37, 1.87, 7.01], [4.1, 0.87, 6.93], [1.36, 6.98, 6.93], [4.09, 2.94, 8.58], [1.36, 4.9, 8.58], [5.46, 0.0, 9.2], [2.73, 0.0, 9.19], [1.37, 2.39, 9.58], [4.09, 5.46, 9.58], [4.09, 1.54, 11.05], [1.37, 6.3, 11.05], [5.46, 3.92, 11.45], [2.73, 3.92, 11.45], [1.36, 0.99, 11.99], [4.09, 6.86, 11.99], [4.09, 1.98, 13.71], [1.36, 5.86, 13.71], [4.09, 4.78, 13.71], [1.36, 3.06, 13.71], [4.09, 6.84, 15.49], [1.37, 0.99, 15.38], [0.0, 3.92, 15.97], [2.73, 3.91, 15.97], [1.37, 6.33, 16.39], [4.1, 1.52, 16.27], [4.09, 5.38, 17.93], [1.37, 2.35, 17.84], [0.0, 7.84, 18.39], [2.73, 7.85, 18.39], [1.36, 4.83, 18.77], [4.1, 2.76, 18.67], [4.09, 13.83, 7.01], [1.37, 9.71, 7.01], [4.1, 8.72, 6.93], [1.36, 14.82, 6.93], [4.09, 10.79, 8.58], [1.36, 12.75, 8.58], [5.46, 7.85, 9.2], [2.73, 7.85, 9.19], [1.37, 10.24, 9.58], [4.09, 13.3, 9.58], [4.09, 9.39, 11.05], [1.37, 14.15, 11.05], [5.46, 11.77, 11.45], [2.73, 11.77, 11.45], [1.36, 8.84, 11.99], [4.09, 14.7, 11.99], [4.09, 9.83, 13.71], [1.36, 13.71, 13.71], [4.09, 12.63, 13.71], [1.36, 10.91, 13.71], [4.09, 14.7, 15.38], [1.36, 8.86, 15.49], [5.45, 11.78, 15.97], [2.73, 11.78, 15.97], [1.37, 14.17, 16.28], [4.09, 9.37, 16.4], [4.09, 13.34, 17.86], [1.37, 10.31, 17.93], [0.0, 15.69, 18.12], [2.73, 0.0, 18.11], [1.37, 12.93, 18.68], [4.09, 10.85, 18.78], [4.08, 1.29, 33.39], [1.36, 1.3, 31.81], [4.09, 1.31, 29.96], [1.36, 1.3, 28.18], [4.09, 1.3, 26.38], [1.36, 1.18, 24.38], [4.09, 1.35, 22.33], [1.37, 1.77, 20.69], [4.08, 6.52, 33.39], [1.36, 6.53, 31.81], [4.09, 6.54, 29.96], [1.36, 6.53, 28.18], [4.09, 6.53, 26.38], [1.36, 6.44, 24.76], [4.09, 6.52, 23.3], [1.38, 6.81, 21.34], [1.35, 3.91, 33.39], [4.09, 3.91, 31.81], [1.36, 3.92, 29.96], [4.09, 3.92, 28.18], [1.36, 3.92, 26.38], [4.1, 3.69, 24.48], [1.37, 4.0, 22.74], [4.1, 4.85, 20.84], [4.08, 11.76, 33.39], [1.36, 11.76, 31.81], [4.09, 11.77, 29.96], [1.36, 11.76, 28.18], [4.09, 11.76, 26.38], [1.36, 12.0, 24.43], [4.1, 11.66, 22.62], [1.37, 10.78, 20.83], [1.35, 9.14, 33.39], [4.09, 9.14, 31.81], [1.36, 9.15, 29.96], [4.09, 9.15, 28.18], [1.36, 9.15, 26.38], [4.09, 9.27, 24.74], [1.36, 9.15, 23.29], [4.1, 8.82, 21.33], [1.35, 14.37, 33.39], [4.09, 14.37, 31.81], [1.36, 14.38, 29.96], [4.09, 14.38, 28.18], [1.36, 14.38, 26.38], [4.09, 14.46, 24.4], [1.36, 14.35, 22.3], [4.1, 14.01, 20.71]], "relaxed_positions_A": [[4.09, 5.98, 7.01], [1.37, 1.87, 7.01], [4.1, 0.87, 6.93], [1.36, 6.98, 6.93], [4.09, 2.94, 8.58], [1.36, 4.9, 8.58], [5.46, 0.0, 9.2], [2.73, 0.0, 9.19], [1.37, 2.39, 9.58], [4.09, 5.46, 9.58], [4.09, 1.54, 11.05], [1.37, 6.3, 11.05], [5.46, 3.92, 11.45], [2.73, 3.92, 11.45], [1.36, 0.99, 11.99], [4.09, 6.86, 11.99], [4.09, 1.98, 13.71], [1.36, 5.86, 13.71], [4.09, 4.78, 13.71], [1.36, 3.06, 13.71], [4.09, 6.84, 15.49], [1.36, 0.99, 15.4], [0.0, 3.91, 15.97], [2.73, 3.91, 15.97], [1.36, 6.33, 16.4], [4.09, 1.51, 16.3], [4.09, 5.39, 17.94], [1.36, 2.36, 17.88], [0.0, 7.85, 18.39], [2.73, 7.85, 18.39], [1.36, 4.85, 18.75], [4.09, 2.78, 18.69], [4.09, 13.83, 7.01], [1.37, 9.71, 7.01], [4.1, 8.72, 6.93], [1.36, 14.82, 6.93], [4.09, 10.79, 8.58], [1.36, 12.75, 8.58], [5.46, 7.85, 9.2], [2.73, 7.85, 9.19], [1.37, 10.24, 9.58], [4.09, 13.3, 9.58], [4.09, 9.39, 11.05], [1.37, 14.15, 11.05], [5.46, 11.77, 11.45], [2.73, 11.77, 11.45], [1.36, 8.84, 11.99], [4.09, 14.7, 11.99], [4.09, 9.83, 13.71], [1.36, 13.71, 13.71], [4.09, 12.63, 13.71], [1.36, 10.91, 13.71], [4.09, 14.7, 15.4], [1.36, 8.86, 15.5], [5.45, 11.78, 15.98], [2.73, 11.78, 15.98], [1.36, 14.18, 16.3], [4.09, 9.36, 16.4], [4.09, 13.34, 17.88], [1.36, 10.3, 17.94], [0.0, 15.69, 18.15], [2.73, 0.0, 18.15], [1.36, 12.91, 18.69], [4.09, 10.84, 18.76], [4.08, 1.29, 33.38], [1.36, 1.29, 31.81], [4.09, 1.3, 29.95], [1.36, 1.3, 28.18], [4.09, 1.3, 26.38], [1.36, 1.18, 24.4], [4.09, 1.24, 22.28], [1.37, 1.85, 20.72], [4.08, 6.52, 33.38], [1.36, 6.52, 31.81], [4.09, 6.54, 29.95], [1.36, 6.53, 28.18], [4.09, 6.53, 26.38], [1.36, 6.43, 24.77], [4.09, 6.5, 23.32], [1.37, 6.8, 21.4], [1.36, 3.91, 33.38], [4.09, 3.91, 31.81], [1.36, 3.92, 29.95], [4.09, 3.92, 28.18], [1.36, 3.92, 26.38], [4.09, 3.65, 24.42], [1.36, 4.04, 22.76], [4.09, 4.94, 20.8], [4.08, 11.75, 33.38], [1.36, 11.76, 31.81], [4.09, 11.77, 29.95], [1.36, 11.76, 28.18], [4.09, 11.76, 26.38], [1.37, 12.03, 24.42], [4.09, 11.63, 22.72], [1.37, 10.75, 20.81], [1.36, 9.14, 33.38], [4.09, 9.14, 31.81], [1.36, 9.15, 29.95], [4.09, 9.15, 28.18], [1.36, 9.15, 26.38], [4.09, 9.25, 24.76], [1.36, 9.18, 23.32], [4.09, 8.86, 21.39], [1.36, 14.37, 33.38], [4.09, 14.37, 31.81], [1.36, 14.38, 29.95], [4.09, 14.38, 28.18], [1.36, 14.38, 26.38], [4.09, 14.49, 24.41], [1.36, 14.44, 22.27], [4.09, 13.85, 20.72]], "largest_force_eV_per_A": 0.025}, "run_times": ["structure search with the learned potential PET-MAD and D3 (112 atoms): 239 s on 16 vCPUs (AMD EPYC).", "r²SCAN+rVV10 relaxation of a slab in our DFT code, 6 runs (64 to 112 atoms): 98 to 972 s each on 16 vCPUs (AMD EPYC, Intel Xeon).", "r²SCAN+rVV10 single point of a slab in our DFT code, 6 runs (64 to 112 atoms): 65 to 584 s each on 16 vCPUs (AMD EPYC, Intel Xeon).", "r²SCAN+rVV10 relaxation of a slab in our DFT code (48 atoms): 583 s on 16 vCPUs (Intel Xeon).", "r²SCAN+rVV10 single point of a slab in our DFT code (48 atoms): 253 s on 16 vCPUs (Intel Xeon)."]}